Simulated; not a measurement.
{"formula": "Tl2CuGeCl5", "space_group": "Cmc2_1", "property": "relaxed structure and formation energy", "method": {"name": "r²SCAN+rVV10", "program": "our DFT code"}, "notes": ["The values with spin–orbit coupling rest on a further run, with no atom moved. All the others leave it out. In our tests on six compounds, our DFT code and VASP differed by 0.01 eV per atom on average in the coupling's effect on the formation energy.", "The hull is built from a list of measured and predicted phases of these elements, in the same method. Most of those were relaxed by a learned potential and then loosely by DFT, which in a few left the potential's cell as it was.", "In our tests the cohesive energies of 22 transition metals missed by 0.4 eV per atom on average, and a compound carries its elements' errors in proportion.", "Without spin–orbit coupling, which lowers free atoms of Tl, Pb, Bi and Po, the cohesive energy is too high.", "A label such as Tl1 counts that element's sites, in the structure's order.", "The formation energy is relative to hcp Tl, fcc Cu, diamond Ge and Cl₂ molecules.", "Our list of phases has no other structure of this formula, so none was compared.", "r²SCAN binds monovalent Cu in halides too weakly against divalent Cu and the metal, by 0.3 to 0.5 eV for each Cu atom in our tests against measurement. So it makes the real CuCl, CuBr and CuI unstable, and halides with less Cu too stable.", "r²SCAN+rVV10 puts Cu's and Ag's filled d levels too high, so such a compound's gap is typically 1 to 2 eV too narrow, and can close.", "With spin–orbit coupling a gap in r²SCAN+rVV10 is usually too narrow, so it needn't be nearer the real one than the gap without."], "caution": "Some of these results are doubtful; see the notes after them.", "values": {"formation_energy_eV_per_atom": -0.992, "energy_above_hull_meV_per_atom": 44, "cohesive_energy_eV_per_atom": 3.15, "band_gap_eV": 1.56, "gap_is_direct": true, "least_direct_gap_eV": 1.56, "density_g_per_cm3": 5.18, "volume_Å3_per_atom": 25.72, "magnetic_order": "none", "formation_energy_with_spin_orbit_eV_per_atom": -0.951, "band_gap_with_spin_orbit_eV": 1.41, "least_direct_gap_with_spin_orbit_eV": 1.45, "dimensions_of_bonding": 3, "is_polar": true, "nearest_neighbours_Å": {"Cu–Cl": 2.22, "Ge–Cl": 2.37, "Tl–Cl": 3.09}, "neighbours": {"Tl1 and Tl2": "8 Cl at 3.09 to 3.38 Å", "Cu": "3 Cl (1 at 2.22 and 2 at 2.24 Å) [CuCl₃ trigonal plane]", "Ge": "5 Cl (1 at 2.37, 2 at 2.67 and 2 at 2.69 Å) [GeCl₅ square pyramid]", "Cl1": "2 Cu at 2.24 Å (123° apart) and 2 Tl at 3.20 and 3.33 Å", "Cl2 and Cl3": "2 Ge at 2.67 to 2.69 Å (94° apart) and 3 Tl at 3.24 to 3.28 Å", "Cl4": "1 Ge at 2.37 Å and 4 Tl (2 at 3.35 and 2 at 3.38 Å)", "Cl5": "1 Cu at 2.22 Å and 4 Tl (2 at 3.09 and 2 at 3.14 Å)"}, "shortest_distances_of_other_pairs_Å": {"Cu–Ge": 3.89, "Tl–Tl": 3.92, "Cu–Cu": 3.92, "Ge–Ge": 3.92}, "lowest_mixture_of_other_formulas": [{"formula": "Tl2GeCl6", "space_group": "Fm-3m", "share_of_atoms": 0.5, "formation_energy_eV_per_atom": -1.189, "structure_is_by_analogy": true}, {"formula": "TlGeCl3", "space_group": "P2_1/m", "share_of_atoms": 0.278, "formation_energy_eV_per_atom": -1.101, "structure_is_from": "Alexandria"}, {"formula": "TlCl", "space_group": "Pm-3m", "share_of_atoms": 0.111, "formation_energy_eV_per_atom": -1.214, "structure_is_from": "the Materials Project"}, {"formula": "Cu", "share_of_atoms": 0.111}], "energy_above_that_mixture_meV_per_atom": 44}, "structure": {"cell": {"a": 3.925, "b": 18.223, "c": 12.949}, "sites": [["Tl", "4a", 0, 0.1188, 0], ["Tl", "4a", 0, 0.1176, 0.4039], ["Cu", "4a", 0, 0.4763, 0.2122], ["Ge", "4a", 0, 0.2077, 0.7023], ["Cl", "4a", 0, 0.0306, 0.6297], ["Cl", "4a", 0, 0.2931, 0.062], ["Cl", "4a", 0, 0.29, 0.3444], ["Cl", "4a", 0, 0.3378, 0.7009], ["Cl", "4a", 0, 0.4875, 0.3833]], "relaxed_in": "r²SCAN+rVV10", "before_relaxation": {"source": "a calculated one from the Alexandria database", "space_group": "Cmc2_1", "cell": {"a": 4.026, "b": 18.625, "c": 13.424}, "sites": [["Tl", "4a", 0, 0.1004, 0], ["Tl", "4a", 0, 0.1306, 0.3777], ["Cu", "4a", 0, 0.4498, 0.2316], ["Ge", "4a", 0, 0.2073, 0.6691], ["Cl", "4a", 0, 0.0448, 0.6483], ["Cl", "4a", 0, 0.2835, 0.0331], ["Cl", "4a", 0, 0.3113, 0.3042], ["Cl", "4a", 0, 0.3383, 0.6881], ["Cl", "4a", 0, 0.4996, 0.3883]]}}, "notes_on_the_results": {"notes": ["DFT reaches this structure both by itself and after a learned potential has taken the relaxation's first steps. No distortion of lower symmetry was looked for, except any that an order of spins or orbitals brings, so the crystal may be unstable against one.", "The crystal's relaxation moved far from the starting structure.", "Through its 8 Cl, each Tl shares faces with 3 Tl, edges with 3 Tl and 3 Ge, and corners with 4 Tl, 4 Cu and 2 Ge. Through its 3 Cl, Cu shares corners with 8 Tl and 2 Cu (Cu–Cl–Cu 123°). Through its 5 Cl, Ge shares edges with 6 Tl and 2 Ge, and corners with 4 Tl.", "No moments survive from a start with parallel spins.", "The band gap is direct, at the zone-boundary point k = (0, 1, 0). The valence bands are as high at Γ, to within 0.01 eV. Here k is in the reciprocal axes of the conventional cell."], "on_the_method": {"known_error": "On compounds with a large volume per atom in our tests, it missed measured formation enthalpies by 0.06 eV per atom and volumes by 1.7% on average. Its competing phases and elements may have used any of our builds. Put on one zero, their energies agreed within 0.13 meV per atom in nine of ten, but about one magnetic run in fifty ended in another state."}}, "run_times": {"relaxation_and_ground_state": ["The learned potential PET-MAD, first guess at the structure, which DFT may not use (18 atoms): 9 s on 4 vCPUs (AMD EPYC).", "Our DFT code, r²SCAN+rVV10 single point, 3 runs (18 atoms, 20 k-points): from 25 s to 37 s (spin-polarised) on 4 vCPUs (Intel Xeon), summing to 93 s.", "Our DFT code, r²SCAN+rVV10 relaxation, 4 runs (18 atoms): from 12 s (20 k-points, 5 steps) to 25 s (20 k-points, 9 steps) on 16 vCPUs (Intel Xeon), summing to 69 s.", "Our DFT code, r²SCAN+rVV10 single point with band energies, 2 runs (18 atoms, 20 k-points): 8 s (bands at 15 k-points) and 22 s (bands at 48 k-points) on 16 vCPUs (Intel Xeon).", "Our DFT code, r²SCAN+rVV10+SOC single point with band energies, 2 runs (18 atoms, 20 k-points): 22 s (bands at 9 k-points) and 33 s (with a search for the band edges over many further k-points) on 16 vCPUs (Intel Xeon).", "Together these used 48 vCPU-minutes."]}}